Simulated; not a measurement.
{"material": "W(110) on NaF(110) (rock salt structure)", "family": "metal films on oxides and halides", "design": {"metal": "W(110)", "substrate": "NaF(110)"}, "interface": "W(110) on NaF(110) (rock salt structure)", "metal_structure": "bcc", "model": "A clean film on a clean face, at 0 K. It is strained to a common cell with at least six of its atoms to a layer, and never to a smaller one or a multiple of that, even where the two lattices match, so it usually meets the face at many different sites. The work of adhesion is the work to part them, or twice the metal's surface energy if that is less. The contact angle follows from it by the Young–Dupré equation.", "method": "r²SCAN+rVV10 with PAW at 450 eV, in the DFT code. The learned potential PET-MAD searched for the face's reconstruction and the film's placing, and DFT relaxed the lowest that it found, with the ceramic's lower half held and the film's outer layers rigid. There is no dipole correction. Each material's crystal and surface energy, and an insulator's band edges, were calculated once beforehand, and aren't among this design's timed runs.", "check_against_measurements": {"summary": "The work of adhesion was compared with published wetting, mostly read at second hand (Harding 1970, Ogino 1973, Li 1992, Gladkikh 2015, and others). Nearly all is of liquid drops, whose works were divided by 0.78, the median ratio of the liquids' measured tensions to the calculated surface energies. On 46 pairs, changes were 0.73 J/m² off, against 0.84 for predicting none, but changes of substrate alone were no better than predicting none, and Fe, Co and Ni on silica came out about 1 J/m² too low. So the least change is supported only for a change of metal. A single contact angle, fitted to all pairs, does better, at 0.60. Pairs that reacted in the laboratory were left out, though some are allowed here, such as Ti on MgO. The angle was not scored, and the height and the barrier are unchecked. Three pairs that were found later, on Y₂O₃ and BaTiO₃, were missed by 0.4 to 0.6 J/m², and leave those figures nearly as they are. Only 16 of the listed crystals were compared, so the rest are unchecked, as are films of Sb, Bi and compounds.", "properties": {"work of adhesion": {"bar": "missed, with an error in a change of 0.73 J/m² where at most 0.45 was allowed, and 73% of signs right where 80% were needed", "least_change_taken_as_resolved": "0.8 J/m²"}}, "failed": {"a work of adhesion's change between two substrates": "an error in a change of 0.68 J/m², against a bar of 0.45 and 0.60 for predicting no change"}}, "work_of_adhesion_J_per_m2": 0.82, "work_to_part_J_per_m2": 0.82, "work_to_part_before_sides_relax_J_per_m2": 1.13, "work_to_part_by_PET_MAD_J_per_m2": 0.6, "given_back_as_sides_relax_J_per_m2": {"film": 0.18, "ceramic": 0.13}, "contact_angle_degrees": 142, "metal_surface_energy_J_per_m2": 3.91, "ceramic_surface_energy_mean_of_both_faces_J_per_m2": 0.83, "first_layer_above_highest_ceramic_atom_angstrom": 2.36, "first_layer_to_nearest_ceramic_atom": {"W–F": {"least_angstrom": 2.23, "mean_angstrom": 2.99, "film_atoms": 6, "film_atoms_near_the_least": 2, "near_means_within_angstrom": 0.35}, "W–Na": {"least_angstrom": 3.11, "mean_angstrom": 3.17, "film_atoms": 6, "film_atoms_near_the_least": 6, "near_means_within_angstrom": 0.35}}, "in_the_top_angstrom_of_a_cell_of_the_bare_face": "1 F and 1 Na", "area_angstrom2": 44.3, "film_principal_strains": [0.0224, 0.0224], "angle_as_laid_between_film_shortest_in_plane_bond_and_face_shortest_repeat_degrees": 15.8, "k_mesh": [5, 3, 1], "electron_barrier_with_HSE06_edges_eV": 2.7, "ceramic_HSE06_gap_on_its_mesh_eV": 8.73, "barrier_range_over_the_middle_atoms_eV": 0.22, "barrier_definition": "The bulk's HSE06 conduction edge, lined up on the electrostatic potential at the slab's middle atoms, less the slab's r²SCAN+rVV10 Fermi level. The range is the span of those atoms' line-ups. That span is between single sites of a thin, relaxed slab, and isn't the mean's error. In 173 test designs the innermost atoms alone moved the mean by at most about 0.25 eV.", "bulk_HSE06_and_r2SCAN_edges_seconds_on_16_CPUs": 4, "structure_relaxed_by_PET_MAD": {"cell_angstrom": [[3.232, 4.571, 0.0], [-6.464, 4.571, 0.0], [0.0, 0.0, 28.285]], "elements": ["F", "F", "F", "Na", "Na", "Na", "F", "F", "F", "Na", "Na", "Na", "F", "F", "F", "Na", "Na", "Na", "F", "F", "F", "Na", "Na", "Na", "F", "F", "F", "Na", "Na", "Na", "F", "F", "F", "Na", "Na", "Na", "W", "W", "W", "W", "W", "W", "W", "W", "W", "W", "W", "W", "W", "W", "W", "W", "W", "W", "W", "W", "W", "W", "W", "W"], "positions_angstrom": [[-3.232, 6.853, 5.5], [-0.0, 2.282, 5.5], [-0.0, 6.853, 5.5], [-3.231, 4.568, 5.534], [-3.231, 9.138, 5.534], [0.001, 4.568, 5.534], [-1.615, 4.569, 7.065], [-4.847, 4.569, 7.065], [1.616, 4.569, 7.065], [-1.616, 6.854, 7.053], [-4.848, 6.854, 7.053], [-1.616, 2.283, 7.053], [-3.232, 6.856, 8.72], [-0.0, 2.285, 8.72], [-3.232, 2.285, 8.72], [-3.232, 4.571, 8.72], [0.0, 0.0, 8.72], [-0.0, 4.571, 8.72], [-1.631, 4.565, 10.423], [-4.843, 4.571, 10.423], [1.613, 4.569, 10.371], [-1.619, 6.853, 10.292], [1.619, 2.288, 10.292], [-1.623, 2.278, 10.291], [-3.204, 6.85, 11.985], [-0.006, 2.28, 11.955], [-0.045, 6.851, 11.984], [-3.24, 4.566, 12.032], [3.228, 4.576, 11.993], [-0.006, 4.552, 11.99], [-1.77, 4.41, 13.853], [-4.735, 4.696, 13.842], [1.61, 4.565, 13.517], [-1.627, 6.856, 13.52], [1.613, 2.357, 13.463], [-1.631, 2.195, 13.458], [-0.266, 6.476, 16.305], [1.337, 8.765, 16.01], [-1.389, 9.469, 16.006], [-4.037, 10.245, 16.241], [-3.005, 7.186, 16.307], [-2.476, 12.549, 16.25], [0.223, 4.912, 18.352], [1.871, 7.205, 18.343], [-0.803, 7.993, 18.325], [-3.499, 8.748, 18.35], [0.76, 10.236, 18.325], [-1.914, 11.022, 18.342], [-0.293, 6.446, 20.55], [1.323, 8.732, 20.55], [-1.37, 9.493, 20.55], [-4.064, 10.255, 20.55], [-2.986, 7.208, 20.55], [-2.448, 12.54, 20.55], [0.246, 4.923, 22.785], [1.862, 7.208, 22.785], [-0.832, 7.97, 22.785], [-3.525, 8.732, 22.785], [0.784, 10.255, 22.785], [-1.909, 11.017, 22.785]]}, "structure_relaxed_by_DFT": {"cell_angstrom": [[3.232, 4.571, 0.0], [-6.464, 4.571, 0.0], [0.0, 0.0, 28.285]], "elements": ["F", "F", "F", "Na", "Na", "Na", "F", "F", "F", "Na", "Na", "Na", "F", "F", "F", "Na", "Na", "Na", "F", "F", "F", "Na", "Na", "Na", "F", "F", "F", "Na", "Na", "Na", "F", "F", "F", "Na", "Na", "Na", "W", "W", "W", "W", "W", "W", "W", "W", "W", "W", "W", "W", "W", "W", "W", "W", "W", "W", "W", "W", "W", "W", "W", "W"], "positions_angstrom": [[-3.232, 6.853, 5.5], [-0.0, 2.282, 5.5], [-0.0, 6.853, 5.5], [-3.231, 4.568, 5.534], [-3.231, 9.138, 5.534], [0.001, 4.568, 5.534], [-1.615, 4.569, 7.065], [-4.847, 4.569, 7.065], [1.616, 4.569, 7.065], [-1.616, 6.854, 7.053], [-4.848, 6.854, 7.053], [-1.616, 2.283, 7.053], [-3.232, 6.856, 8.72], [0.0, 2.285, 8.72], [-3.232, 2.285, 8.72], [-3.232, 4.571, 8.72], [0.0, 0.0, 8.72], [0.0, 4.571, 8.72], [-1.636, 4.565, 10.39], [-4.832, 4.571, 10.389], [1.614, 4.568, 10.321], [-1.618, 6.854, 10.3], [1.622, 2.292, 10.306], [-1.626, 2.273, 10.306], [-3.194, 6.842, 11.946], [-0.005, 2.28, 11.907], [-0.045, 6.858, 11.947], [-3.235, 4.565, 12.055], [3.25, 4.576, 11.979], [-0.026, 4.552, 11.976], [-1.741, 4.404, 13.827], [-4.751, 4.705, 13.797], [1.607, 4.561, 13.367], [-1.622, 6.862, 13.509], [1.612, 2.361, 13.448], [-1.622, 2.187, 13.449], [-0.282, 6.458, 16.285], [1.318, 8.749, 16.039], [-1.37, 9.478, 16.031], [-4.069, 10.241, 16.252], [-2.992, 7.201, 16.289], [-2.439, 12.556, 16.256], [0.226, 4.913, 18.346], [1.863, 7.216, 18.328], [-0.809, 7.988, 18.316], [-3.505, 8.749, 18.346], [0.766, 10.241, 18.322], [-1.908, 11.014, 18.327], [-0.292, 6.448, 20.542], [1.324, 8.734, 20.542], [-1.37, 9.495, 20.542], [-4.063, 10.257, 20.542], [-2.986, 7.21, 20.542], [-2.447, 12.542, 20.542], [0.246, 4.925, 22.777], [1.862, 7.21, 22.777], [-0.831, 7.972, 22.777], [-3.524, 8.734, 22.777], [0.785, 10.257, 22.777], [-1.908, 11.019, 22.777]]}, "notes_on_the_results": {"warnings": ["The ceramic's top, from which the height is taken, is at its highest F, and 0.29 Å above the bare face's. Of the atoms in its outer 1 Å, 2 of 3 F have risen by 0.26 to 0.30 Å and 1 of 3 F has sunk by 0.14 Å. The rest have kept their heights within 0.1 Å."]}, "run_times": ["search of a film's placings with PET-MAD (60 atoms): 67 s on 16 vCPUs (AMD EPYC).", "r²SCAN+rVV10 relaxation of a slab, 5 runs (24 to 60 atoms): 28 to 152 s each on 16 vCPUs (AMD EPYC, Intel Xeon).", "r²SCAN+rVV10 levels of a slab (60 atoms): 46 s on 16 vCPUs (Intel Xeon)."]}